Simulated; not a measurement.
{"series": "Core levels after adsorption of compounds of B on bare α-Al₂O₃(0001)", "what_changes": "the ligands", "about": "These values are gathered from the members' own records, and the series may have further members that aren't given here. A pair of members is compared in the methods that have both. The methods disagree on it if two put it in opposite orders, each by more than any stated margin, and it's otherwise too close to tell if one is within that margin. Signs are counted likewise. A percentage is null where the mean size is within the margin. Agreement between methods doesn't show that they're right.", "quantities": [{"quantity": "B 1s binding energy from the clean face's vacuum level, in eV", "methods_and_checks": ["Plane-wave PAW DFT in VASP 6.6.1, as the difference of total energies with and without a core hole, corrected on a surface for the hole's periodic images. Each functional takes the same structure, which r²SCAN+rVV10 in our DFT code relaxed, mostly from a learned potential's proposal. Each element's binding energies are tied to one measured line, so the functionals' agreement on their size shows little, and it's their changes between members that test them. The runs have a frozen core, and on our test molecules r²SCAN's 2p shifts of Al, Si, P and S were on average 6 to 7% larger than all-electron PySCF's, by up to 0.6 eV, and some metals' were off by as large a share or more. A small shift whose initial- and final-state parts nearly cancel can be off by a larger one. A member with unlike atoms of an element gives the sort that its note names. Unless the quantity names an element, that atom can be of another element from one member to the next, as the one that binds comes first. Outside metals each face has its own zero, its vacuum level, so a change of binding energy between faces includes that of their potentials, and spectra wouldn't show it as it stands. Members can differ in their site and coverage, and their own records have the known errors."], "members": [{"member": "BH3", "note": "1s of B in BH3, bonded to 3 H, and to O of the surface; its sort is unchecked against measurements", "r²SCAN": 194.75, "HSE06": 194.59, "PBEsol": 194.9}, {"member": "BF3", "note": "1s of B in BF3, bonded to 3 F, and to O of the surface; its own record has a doubt; its sort is unchecked against measurements", "r²SCAN": 199.68, "HSE06": 199.59, "PBEsol": 199.56}, {"member": "BCl3", "note": "1s of B in BCl3, bonded to 3 Cl, and to O of the surface; its sort is unchecked against measurements", "r²SCAN": 199.2, "HSE06": 199.17, "PBEsol": 199.17}, {"member": "BMe3", "note": "1s of B in BMe3, bonded to 3 C, and to O of the surface; its sort is unchecked against measurements", "r²SCAN": 195.12, "HSE06": 194.98, "PBEsol": 195.32}], "agreement": {"margin": 0.1, "all methods": {"on_each_member's_sign": {"agree": 4, "disagree": 0}, "on_each_pair's_order": {"agree": 6, "disagree": 0}}, "HSE06 against r²SCAN": {"on_each_member's_sign": {"agree": 4, "disagree": 0}, "on_each_pair's_order": {"agree": 6, "disagree": 0}, "mean_difference": -0.105, "mean_absolute_difference_as_percent_of_the_mean_size": 0.1, "mean_absolute_difference_in_changes_between_members_as_percent_of_their_mean_size": 2.3}, "PBEsol against r²SCAN": {"on_each_member's_sign": {"agree": 4, "disagree": 0}, "on_each_pair's_order": {"agree": 6, "disagree": 0}, "mean_difference": 0.05, "mean_absolute_difference_as_percent_of_the_mean_size": 0.1, "mean_absolute_difference_in_changes_between_members_as_percent_of_their_mean_size": 6.0}}}, {"quantity": "shift of the named atom's line from the free molecule's, in eV", "methods_and_checks": ["Plane-wave PAW DFT in VASP 6.6.1, as the difference of total energies with and without a core hole, corrected on a surface for the hole's periodic images. Each functional takes the same structure, which r²SCAN+rVV10 in our DFT code relaxed, mostly from a learned potential's proposal. Each element's binding energies are tied to one measured line, so the functionals' agreement on their size shows little, and it's their changes between members that test them. The runs have a frozen core, and on our test molecules r²SCAN's 2p shifts of Al, Si, P and S were on average 6 to 7% larger than all-electron PySCF's, by up to 0.6 eV, and some metals' were off by as large a share or more. A small shift whose initial- and final-state parts nearly cancel can be off by a larger one. A member with unlike atoms of an element gives the sort that its note names. Unless the quantity names an element, that atom can be of another element from one member to the next, as the one that binds comes first. Outside metals each face has its own zero, its vacuum level, so a change of binding energy between faces includes that of their potentials, and spectra wouldn't show it as it stands. Members can differ in their site and coverage, and their own records have the known errors."], "members": [{"member": "BH3", "note": "1s of B in BH3, bonded to 3 H, and to O of the surface; counted from free BH3's B bonded to 3 H; its sort is unchecked against measurements", "r²SCAN": -3.09, "HSE06": -3.1, "PBEsol": -3.28}, {"member": "BF3", "note": "1s of B in BF3, bonded to 3 F, and to O of the surface; counted from free BF3's B bonded to 3 F; its own record has a doubt; its sort is unchecked against measurements", "r²SCAN": -3.23, "HSE06": -3.27, "PBEsol": -3.18}, {"member": "BCl3", "note": "1s of B in BCl3, bonded to 3 Cl, and to O of the surface; counted from free BCl3's B bonded to 3 Cl; its sort is unchecked against measurements", "r²SCAN": -0.78, "HSE06": -0.81, "PBEsol": -0.81}, {"member": "BMe3", "note": "1s of B in BMe3, bonded to 3 C, and to O of the surface; counted from free BMe3's B bonded to 3 C; its sort is unchecked against measurements", "r²SCAN": -0.8, "HSE06": -0.87, "PBEsol": -0.84}], "agreement": {"margin": 0.1, "all methods": {"on_each_member's_sign": {"agree": 4, "disagree": 0}, "on_each_pair's_order": {"agree": 4, "disagree": 0, "too_close_to_tell": 2}}, "HSE06 against r²SCAN": {"on_each_member's_sign": {"agree": 4, "disagree": 0}, "on_each_pair's_order": {"agree": 5, "disagree": 0, "too_close_to_tell": 1}, "mean_difference": -0.0375, "mean_absolute_difference_as_percent_of_the_mean_size": 1.9, "mean_absolute_difference_in_changes_between_members_as_percent_of_their_mean_size": 2.0}, "PBEsol against r²SCAN": {"on_each_member's_sign": {"agree": 4, "disagree": 0}, "on_each_pair's_order": {"agree": 4, "disagree": 0, "too_close_to_tell": 2}, "mean_difference": -0.0525, "mean_absolute_difference_as_percent_of_the_mean_size": 3.9, "mean_absolute_difference_in_changes_between_members_as_percent_of_their_mean_size": 7.6}}}, {"quantity": "shift from the substrate's own line, of a surface atom that the species has changed, in eV", "methods_and_checks": ["Plane-wave PAW DFT in VASP 6.6.1, as the difference of total energies with and without a core hole, corrected on a surface for the hole's periodic images. Each functional takes the same structure, which r²SCAN+rVV10 in our DFT code relaxed, mostly from a learned potential's proposal. Each element's binding energies are tied to one measured line, so the functionals' agreement on their size shows little, and it's their changes between members that test them. The runs have a frozen core, and on our test molecules r²SCAN's 2p shifts of Al, Si, P and S were on average 6 to 7% larger than all-electron PySCF's, by up to 0.6 eV, and some metals' were off by as large a share or more. A small shift whose initial- and final-state parts nearly cancel can be off by a larger one. A member with unlike atoms of an element gives the sort that its note names. Unless the quantity names an element, that atom can be of another element from one member to the next, as the one that binds comes first. Outside metals each face has its own zero, its vacuum level, so a change of binding energy between faces includes that of their potentials, and spectra wouldn't show it as it stands. Members can differ in their site and coverage, and their own records have the known errors."], "members": [{"member": "BH3", "note": "1s of surface O bonded to 3 Al, and to B of the species; its sort is unchecked against measurements", "r²SCAN": 1.53, "HSE06": 1.55, "PBEsol": 1.5}, {"member": "BF3", "note": "1s of surface O bonded to 3 Al, and to B of the species; its own record has a doubt; its sort is unchecked against measurements", "r²SCAN": 1.93, "HSE06": 1.98, "PBEsol": 1.85}, {"member": "BCl3", "note": "1s of surface O bonded to 2 Al, and to B of the species; its sort is unchecked against measurements", "r²SCAN": 2.19, "HSE06": 2.22, "PBEsol": 2.1}, {"member": "BMe3", "note": "1s of surface O bonded to 3 Al, and to B of the species; its sort is unchecked against measurements", "r²SCAN": 1.09, "HSE06": 1.12, "PBEsol": 1.09}], "agreement": {"margin": 0.1, "all methods": {"on_each_member's_sign": {"agree": 4, "disagree": 0}, "on_each_pair's_order": {"agree": 6, "disagree": 0}}, "HSE06 against r²SCAN": {"on_each_member's_sign": {"agree": 4, "disagree": 0}, "on_each_pair's_order": {"agree": 6, "disagree": 0}, "mean_difference": 0.0325, "mean_absolute_difference_as_percent_of_the_mean_size": 1.9, "mean_absolute_difference_in_changes_between_members_as_percent_of_their_mean_size": 2.4}, "PBEsol against r²SCAN": {"on_each_member's_sign": {"agree": 4, "disagree": 0}, "on_each_pair's_order": {"agree": 6, "disagree": 0}, "mean_difference": -0.05, "mean_absolute_difference_as_percent_of_the_mean_size": 3.0, "mean_absolute_difference_in_changes_between_members_as_percent_of_their_mean_size": 8.6}}}]}